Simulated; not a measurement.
{"formula": "Ni3Pt", "space_group": "Pmmn", "property": "plasma frequency and Fermi velocity", "method": {"name": "r²SCAN", "program": "The DFT code and BoltzTraP2 26.3.1", "known_error": "In our tests on 28 metals, its plasma frequencies missed the measured ones by 13% in the median and were mostly too high, most of all in the magnets Fe and FeSn, at 1.7 and 2.6 times the measured."}, "notes": ["BoltzTraP2 interpolated the bands from 2409 irreducible k-points. The sums over the Fermi surface are at 300 K, without spin–orbit coupling. The plasma frequency is Drude's, unscreened. All electrons are taken to have one mean free path λ, which isn't calculated. Correlations that make electrons heavier are left out.", "These are the figures of the magnetic order that is given, and can change much with that order.", "The remaining notes are on the crystal's structure and ground state.", "r²SCAN can give a metal moments that are too large, or that the real one lacks, and can choose the wrong order."], "structure": {"origin_choice": 2, "cell": {"a": 4.186, "b": 5.132, "c": 4.428}, "sites": [["Ni", "2a", 0.25, 0.25, 0.1832], ["Ni", "4e", 0.25, 0.0003, 0.6683], ["Pt", "2b", 0.25, 0.75, 0.1645]], "relaxed_in": "r²SCAN", "starting_structure": "a calculated one from the Alexandria database"}, "values": {"plasma_frequency_eV": 5.36, "rms_fermi_velocity_1e5_m_per_s": 3.31, "resistivity_times_mean_free_path_1e-16_ohm_m2": 8.0, "lowest_plasma_frequency_eV": 4.85, "highest_plasma_frequency_eV": 5.68, "resistivity_times_mean_free_path_along_best_axis_1e-16_ohm_m2": 5.99, "resistivity_times_mean_free_path_along_worst_axis_1e-16_ohm_m2": 13.0, "spin_polarisation_of_current_percent": 50}, "ground_state": {"method": "r²SCAN", "program": "dft", "energy_above_hull_meV_per_atom": 39, "magnetic_order": "ferromagnetic"}, "notes_on_the_results": {"notes": ["The plasma frequency is 5.68 eV along a, 5.51 along b and 4.85 along c, with a root mean square of 5.36.", "The resistivity times λ is 5.99 × 10⁻¹⁶ Ω m² along a, 7.65 along b and 13.0 along c, with a harmonic mean of 8.00.", "The mean plasma frequency is 4.64 eV for the majority spin and 2.69 eV for the minority spin, which add in squares. In these sums the two spins have 0.14 and 1.06 states per eV and atom, with root-mean-square velocities of 8.45 and 1.76 × 10⁵ m/s. With one relaxation time, the current's spin polarisation is 50%, in favour of the majority spin.", "The remaining notes are on the crystal's structure and ground state.", "The crystal lies 39 meV per atom above another structure of this formula, one from the Materials Project in space group Pm-3m."]}, "run_times": {"this_property": ["r²SCAN single point with band energies, 13 runs (8 atoms, 896 k-points, spin-polarised): from 23 s (bands at 144 k-points) to 37 s (bands at 360 k-points) on 16 vCPUs, summing to 6.4 min.", "BoltzTraP2, band interpolation and Boltzmann transport, 4 runs (8 atoms, 20 bands): from 38 s (144 irreducible k-points) to 68 s (2,409 irreducible k-points) on 4 vCPUs (Intel Xeon), summing to 3.1 min.", "Together these used 1.9 vCPU-hours."]}}